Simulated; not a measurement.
{"formula": "BaPbTeO6", "space_group": "P312", "property": "band gap under pressure", "method": {"name": "r²SCAN, from cells of slightly less and more volume with the shape and atoms relaxed, at 0 K", "program": "dft", "known_error": "In our tests of r²SCAN on nine mostly stiff crystals without moments, the gap's dE/d ln V was on average 1.0 eV from the measured one and its dE/dP 7 meV per GPa, though a soft crystal's error per GPa can be many times that."}, "notes": ["The slopes leave out spin–orbit coupling, which can change them.", "The remaining notes are on the crystal's structure and ground state.", "The gap in r²SCAN is typically 20 to 30% too narrow, by our tests."], "structure": {"cell": {"a": 5.497, "c": 5.728}, "sites": [["Ba", "1a", 0, 0, 0], ["Pb", "1d", "1/3", "2/3", 0.5], ["Te", "1f", "2/3", "1/3", 0.5], ["O", "6l", 0.3952, 0.0318, 0.6971]], "relaxed_in": "r²SCAN", "starting_structure": "a calculated one, made by putting other elements into a structure from the Materials Project or the Crystallography Open Database and relaxing it with the learned potential PET-OMat"}, "values": {"gap_slope_with_pressure_meV_per_GPa": 46.2, "gap_slope_with_log_volume_eV": -3.54, "least_direct_gap_slope_with_log_volume_eV": -3.42, "hydrostatic_bulk_modulus_GPa": 76.6}, "ground_state": {"method": "r²SCAN", "program": "dft", "energy_above_hull_meV_per_atom": 0, "band_gap_eV": 2.37, "band_gap_with_spin_orbit_eV": 2.38, "magnetic_order": "none"}, "notes_on_the_results": {"notes": ["With 2% less and more volume (steps of 0.02 in ln V), and the shape and atoms relaxed, the pressure changes by +1.60 and −1.46 GPa, which is a bulk modulus of 76.6 GPa. Each 1% of volume changes a by 0.17% and c by 0.66%.", "The r²SCAN gap changes by +71 meV when squeezed and by −71 meV when stretched, so dE/d ln V is −3.54 eV and dE/dP is 46.2 meV per GPa.", "The least direct gap changes by +68 meV when squeezed and by −69 meV when stretched, so its dE/d ln V is −3.42 eV and its dE/dP is 44.6 meV per GPa."]}, "run_times": {"this_property": ["r²SCAN relaxation in a fixed cell, 5 runs (9 atoms, 7×7×7 k-mesh): from 9 s (2 steps) to 14 s (4 steps) on 16 vCPUs (Intel Xeon), summing to 54 s.", "r²SCAN single point with band energies, 3 runs (9 atoms, bands at 40 k-points): from 18 s to 19 s (both of those: 81 k-points) on 4 vCPUs (Intel Xeon), summing to 55 s.", "Together these used 18 vCPU-minutes."]}}